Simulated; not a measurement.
{"step": "AlI3* → AlI2* + I*", "covered_by": "N(CH3)2*, 5 in the cell, or 3.6 a nm²", "face": "Al₃Ta(110)", "about": "Part of a network of reactions for the thermal atomic layer deposition of Al3Ta on itself. The slab was cut from the crystal at rev-vdW-DF2's lattice (a = 3.846, c = 8.550 Å), and is 8.1 Å thick, with its lowest 57% of atoms held and Al outermost. In rev-vdW-DF2 it had the lowest surface energy of 23 endings of 9 low-index faces that aren't polar, each in its smallest cell, at chemical potentials midway between those of the film's equilibria with its two neighbouring solids. In rev-vdW-DF2's tests of this slab with Cl, CO and an adatom, a finer k-mesh than the energies' moved an energy of adsorption by up to 0.01 eV (0.7%), a wider cell (where the site was the same) by 0.01 eV (0.6%), and more held layers by 0.04 eV (2.3%), where the percentages are of those energies' mean size.", "method": "Plane-wave PAW DFT in our DFT code. rev-vdW-DF2 made the structures and vibrations, from starts that learned potentials proposed, and r²SCAN+rVV10, optB88-vdW and RPBE are single points on those structures. optB88-vdW is close kin to rev-vdW-DF2, so their agreement shows little. RPBE has no dispersion, so it binds large fragments too weakly, to the slab and to each other. A star marks what is adsorbed. Energies are electronic, with no zero-point energy unless they say so. PET-MAD ran with D3 dispersion. The slab is Al66Ta18, with its lowest 48 atoms held, in a cell of 1.40 nm² by 25 Å, with a dipole correction. Its k-mesh is 2×2 shifted for structures and 3×3 for energies, which are extrapolated from a Gaussian smearing of 0.2 eV. Each energy had a search for lower electronic states. rev-vdW-DF2's also tested for a magnet, and the other methods have spin only where it found one. In a bond or a structure the slab's atoms are marked (s) and the layer's (l), and z is from the slab's highest atom under the layer alone. Atoms count as bonded within 1.22 times the sum of their covalent radii plus 0.1 Å, and hollows of different stacking aren't told apart. Wavenumbers are with the slab held still, so by the reduced mass the stretch of a bond to one of its atoms is too low, by up to about half where that atom is much the lighter. The layer is held still too, so the stretch of a heavy atom's bond to one of its light atoms can be several times too low. The layer's copies are spectators, and whatever the equation names is added to them. Every structure has that same count, which stay whole on the slab but are arranged anew, and its energy is taken against the layer alone, as its own search arranged it, which needn't be the lowest way. What is added can squeeze the spectators into the rest of a small cell, which can cost more than on a wide face at this coverage. Only a metal atom that is added, bare or in a complex, may bond to spectators, and not if one of its ligands is their like. Any other bond to one counts as another species, and so as another step. Whether such a layer would form, or last at a process's temperature, isn't tested here. Each reactant and product is at its lowest found, in a cell of its own with the whole layer. But AlI3* was sought by landing the free molecule, so a lower form may lie behind a barrier. A path may pass through such a form, and the values still count from the given one.", "the_layer_alone_in_rev-vdW-DF2": {"copies_by_their_bonds": {"N to 2 Al": 5}}, "search": "The learned potential PET-MAD began 18 scans and 40 guesses with the bonds half made, tried tops in 32 further arrangements of the spectators, and refined the lowest. DFT tried 4 of its lowest paths, and a lower one may exist. Moves between sites, of the spectators too, are taken to be faster than the step.", "known_errors": ["Against 15 barriers of small molecules on Ru, Rh, Ir and NiAl, derived from measurements (three are those of functionals that match molecular beams, one of them RPBE), the mean absolute error was 0.41 eV (46% of the mean size) in rev-vdW-DF2, 0.50 (55%) in r²SCAN+rVV10, 0.35 (39%) in optB88-vdW and 0.16 (18%) in RPBE. On average rev-vdW-DF2 put the 7 from the gas 0.56 eV (77%) too low, the 5 splittings on the surface 0.29 eV (31%) too low and the 3 recombinations 0.28 eV (22%) too high. In rev-vdW-DF2, 29 differences between them of over 0.2 eV (0.87 on average) were 58% off, and 86% had the right sign. So rev-vdW-DF2 missed our pass mark (0.2 eV and 25%, with differences under 50% off and 85% right in sign). RPBE met it. Trends between faces are barely tested. No measured case had a halogen, a precursor or a large ligand, or was on Mo or a silicide.", "In all 26 whole reactions that were checked against tabulated enthalpies (of metal halides, carbonyls and RuO₄), all four methods put the way from the gaseous precursor to the film too far uphill, by a mean 1.6 to 1.9 eV a molecule (47% to 57% of the mean size). Their spread doesn't show this error, and how it's shared among the steps is unknown.", "That check is of clean faces. Among spectators only two values were checked, water's binding among O on Ru and CO's barrier to burning among O on Rh (with 0.44 of a layer, against the measured 0.5), and the mean absolute error was 0.18 eV (20% of the mean size) in rev-vdW-DF2, 0.33 (37%) in r²SCAN+rVV10, 0.18 (21%) in optB88-vdW and 0.27 (30%) in RPBE. These are too few for a pass.", "A lower arrangement may exist. A fragment that is no step's reactant has seldom had such a start.", "Of 161 random states and tops on covered faces, a search twice as long from another seed found one lower by over 0.1 eV for 29 (18%), by 1.12 eV at most, and only a higher one for 25. It found one for 1 of the 2 that had none.", "In 14 random cases with no spin in the narrower cells, VASP's r²SCAN+rVV10 gave the saddles' heights over their two ends within 0.008 eV of this program's on average (1.0% of their mean size), and 0.04 eV at worst."], "outcome": "On the lowest proposed path DFT found no saddle, and its products relaxed straight back to the reactants. The path may rise further, so the barrier is a lower bound for it. The top is no stationary point: DFT relaxed it with its reacting coordinates held where PET-MAD's path was highest, and with springs on any other bond within the adsorbate that was about to part.", "top_above_the_reactants_eV": {"covered": {"rev-vdW-DF2": 0.89, "r²SCAN+rVV10": 0.96, "optB88-vdW": 0.88, "RPBE": 0.95, "range": "0.08 eV, 9% of their mean size (0.08 eV without RPBE)"}, "clean": {"rev-vdW-DF2": 0.33, "r²SCAN+rVV10": 0.35, "optB88-vdW": 0.28, "RPBE": 0.24}}, "top_above_the_free_molecule_eV": {"covered": {"rev-vdW-DF2": -0.57, "r²SCAN+rVV10": -0.69, "optB88-vdW": -0.66, "RPBE": 1.73, "range": "2.42 eV, 265% of their mean size (0.12 eV without RPBE)", "signs": "differ, but only by RPBE's"}, "clean": {"rev-vdW-DF2": -2.33, "r²SCAN+rVV10": -2.39, "optB88-vdW": -2.32, "RPBE": -1.33}}, "entrance": "PET-MAD pressed the molecule through the layer onto the slab and lifted it off in several ways, and DFT relaxed only the highest point of the lowest one or two, with the height of its centre held and springs that keep its bonds from stretching far, which can raise it. A point whose layer then moved by over 0.8 Å is passed over, so the easiest way in may be lower. It lay 5.4 Å from the slab, and at -0.39 eV against the free molecule in rev-vdW-DF2. So no clear barrier over the gas was seen, but the potential may hide one further in.", "rates": {"about": "By transition-state theory, at kT/h over the highest in free energy of the top and the two sides, with no tunnelling, diffusion or count of equivalent paths. Where two fragments meet, a constant is per site, and is to be multiplied by both coverages. The adsorbate's atoms vibrate harmonically on a rigid slab, with imaginary modes and those under 50 cm⁻¹ raised to that, which understates the entropy of what is loosely bound. They leave out the layer's own vibrations and the entropy of its arrangements. The products apart have no energy here, so no rise to them is counted.", "°C": [200, 300, 400], "forward": {"rev-vdW-DF2_zero_point_change_to_the_top_eV": -0.01, "rev-vdW-DF2_prefactor_over_the_top_at_300_°C_per_s": "1.9e+12", "log10_rate_constant_per_s": {"rev-vdW-DF2": [2.9, 4.5, 5.7], "r²SCAN+rVV10": [2.1, 3.9, 5.1], "optB88-vdW": [3.0, 4.6, 5.8], "RPBE": [2.3, 4.0, 5.3], "range": [0.9, 0.7, 0.7], "range_without_RPBE": [0.9, 0.7, 0.7]}}, "from_the_gas": {"about": "Of an ideal gas that is trapped at every collision, and then either leaves or takes this step, on 15 sites a nm². It assumes a free way to where the path begins, which may be a ready hole in the layer, so the real chance may be orders of magnitude lower.", "collisions_per_site_and_s_at_10_Pa": [4000.0, 3600.0, 3400.0], "log10_chance_per_collision_if_the_way_in_is_free": {"rev-vdW-DF2": [-0.2, -0.7, -1.2], "r²SCAN+rVV10": [0.0, -0.1, -0.5], "optB88-vdW": [0.0, -0.2, -0.6], "RPBE": [-24.2, -20.8, -18.4], "range": [24.2, 20.7, 17.9], "range_without_RPBE": [0.2, 0.6, 0.7]}}}, "in_rev-vdW-DF2": {"apart": {"AlI3*": "Al to 3 Al and 1 Ta; I to 1 Al (×3)"}, "along_the_path": {"before": {"eV_against_the_top_on_the_structures_mesh": -0.87, "parting_Al1–I4_Å": 2.81, "bonded": "Al to 3 Al and 1 Ta; I to 1 Al (×3)"}, "top": {"eV_against_the_top_on_the_structures_mesh": 0.0, "parting_Al1–I4_Å": 4.49, "bonded": "Al to 4 Al and 1 Ta; I to 1 Al (×2); I to 2 Al"}}, "at_the_top": {"bonds_to_the_slab_Å": {"Al1–Al(s)": [2.51, 2.88, 3.04, 3.16], "Al1–Ta(s)": [2.69], "I2–Al(s)": [2.83], "I3–Al(s)": [3.2], "I4–Al(s)": [2.85, 3.1]}, "own_bonds_Å": {"Al1–I2": 2.82, "Al1–I3": 2.61}, "bader_charge_e": "not given, as its basins were doubtful", "work_function_eV": {"the_layer_alone": 3.1, "with_it": 3.98}, "wavenumbers_cm-1": "39 51 57 62 67 71 82 86 95 137 217 351", "to_the_nearest_spectators_Å": ["I4–H(l) 2.70", "I4–H(l) 2.75", "Al1–H(l) 2.77"], "structure_Å": "Al1 0.00 0.00 1.14; I2 1.96 -1.28 2.71; I3 -0.71 1.75 2.95; I4 3.35 2.56 2.68; Ta(s) 0.89 0.34 -1.38; Al(s) -1.86 0.35 -1.24; Al(s) 2.30 -1.80 -0.06; Al(s) -0.44 2.54 -0.14; Al(s) -0.57 -1.98 -0.28; Al(s) 5.03 2.55 0.07; Al(s) 2.33 2.55 0.03; H(l) 4.30 4.99 1.97; H(l) 5.82 1.41 3.07; H(l) -1.21 -2.07 2.53"}}, "notes": ["In RPBE the reactant lies above the free molecule at this structure, so barriers and rates from that state mean little there."], "doubts": ["Some of these results are doubtful; see the notes after them."], "notes_on_the_results": {"doubts": ["On PET-MAD 6 of 56 starts of AlI3* broke up, so it may split where it reaches the slab, as most of those starts put it in a ready hole in the layer. Its state is only the lowest that stayed whole."]}, "run_times": ["a search for a fragment's layers with the learned potential PET-MAD (174 atoms): 5,022 s on 16 vCPUs (AMD EPYC).", "anneals by molecular dynamics, and relaxations with a learned potential, and not DFT (129 atoms): 74 s on one shared H100.", "relaxations with a learned potential, and not DFT (129 atoms): 1 s on one shared H100.", "rev-vdW-DF2 relaxation of a slab in our DFT code, 5 runs (129 atoms): 98 to 688 s each on 16 vCPUs (AMD EPYC, Intel Xeon).", "rev-vdW-DF2 single point on a slab in our DFT code, with a search for lower electronic states, 3 runs (129 to 133 atoms): 54 to 320 s each on 16 vCPUs (AMD EPYC, Intel Xeon).", "a search for a fragment's poses with the learned potential PET-MAD (88 atoms): 657 s on 16 vCPUs (AMD EPYC).", "a search for a step's saddles with the learned potential PET-MAD, 2 runs (88 to 133 atoms): 985 to 990 s each on 16 vCPUs (AMD EPYC).", "a search for a fragment's poses among spectators with the learned potential PET-MAD (133 atoms): 1,006 s on 16 vCPUs (Intel Xeon).", "rev-vdW-DF2 search for a saddle and its ends in our DFT code, with the learned potential PET-MAD choosing the steps (133 atoms): 1,331 s on 16 vCPUs (Intel Xeon).", "r²SCAN+rVV10 single point on a slab in our DFT code, with a search for lower electronic states, 2 runs (129 to 133 atoms): 169 to 218 s each on 16 vCPUs (AMD EPYC).", "optB88-vdW single point on a slab in our DFT code, with a search for lower electronic states, 2 runs (129 to 133 atoms): 62 to 92 s each on 16 vCPUs (AMD EPYC).", "RPBE single point on a slab in our DFT code, with a search for lower electronic states, 2 runs (129 to 133 atoms): 42 to 56 s each on 16 vCPUs (AMD EPYC).", "rev-vdW-DF2 force constants of an adsorbate by finite differences in our DFT code (133 atoms): 732 s on 16 vCPUs (Intel Xeon)."]}